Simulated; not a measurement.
{"formula": "CuZn2SeO6", "space_group": "C2/c", "property": "relaxed structure and formation energy", "method": {"name": "r²SCAN", "program": "dft", "known_error": "On oxides and halides in our tests, it missed measured formation enthalpies by 0.07 eV per atom and volumes by 1% on average. Its competing phases and elements may have used any of our builds. Put on one zero, their energies agreed within 0.13 meV per atom in nine of ten, but about one magnetic run in fifty ended in another state."}, "notes": ["A learned potential took the relaxation's first steps, and DFT finished it. No distortion of lower symmetry was looked for, except any that an order of spins or orbitals brings, so the crystal may be unstable against one.", "The hull is built from a list of measured and predicted phases of these elements, in the same method. Most of those were relaxed by a learned potential and then loosely by DFT, which in a few left the potential's cell as it was.", "In our tests the cohesive energies of 22 transition metals missed by 0.4 eV per atom on average, and a compound carries its elements' errors in proportion.", "A label such as O1 counts that element's sites, in the structure's order.", "The formation energy is relative to fcc Cu, hcp Zn, trigonal Se and O₂ molecules.", "Our list of phases has no other structure of this formula, so none was compared.", "Its gap is called direct or indirect in the zone of the magnetic cell, which is twice as large as the crystal's primitive cell and folds its bands.", "r²SCAN can choose the wrong magnetic order, or give one to a crystal that really has none."], "caution": "Some of these results are doubtful; see the notes after them.", "values": {"formation_energy_eV_per_atom": -1.028, "energy_above_hull_meV_per_atom": 74, "cohesive_energy_eV_per_atom": 3.67, "band_gap_eV": 0.84, "gap_is_direct": false, "least_direct_gap_eV": 0.87, "density_g_per_cm3": 5.77, "volume_Å3_per_atom": 10.63, "magnetic_order": "antiferromagnetic", "kind_of_order_is_decided_in_this_method": true, "net_moment_μB_per_formula_unit": 0.0, "dimensions_of_bonding": 3, "is_polar": false, "nearest_neighbours_Å": {"Se–O": 1.79, "Zn–O": 1.93, "Cu–O": 1.96}, "neighbours": {"Cu": "6 O (2 at 1.96, 2 at 1.98 and 2 at 2.30 Å) [CuO₆ octahedron, uneven bonds, angles 72 to 104°]", "Zn": "4 O at 1.93 to 1.99 Å [ZnO₄ tetrahedron, angles 98 to 120°]", "Se": "6 O (2 at 1.79, 2 at 1.81 and 2 at 1.84 Å) [SeO₆ octahedron, angles 84 to 95°]", "O1": "1 Se at 1.81 Å, 1 Zn at 1.93 Å and 1 Cu at 1.96 Å", "O2": "1 Se at 1.84 Å, 1 Zn at 1.95 Å and 2 Cu at 1.98 and 2.30 Å", "O3": "1 Se at 1.79 Å and 2 Zn at 1.97 and 1.99 Å"}, "shortest_distances_of_other_pairs_Å": {"Cu–Cu": 3.01, "Cu–Zn": 3.18, "Zn–Zn": 3.18}, "lowest_mixture_of_other_formulas": [{"formula": "ZnSeO4", "space_group": "Pnma", "share_of_atoms": 0.6, "formation_energy_eV_per_atom": -1.035, "structure_is_from": "the Materials Project"}, {"formula": "CuO", "space_group": "C2/c", "share_of_atoms": 0.2, "formation_energy_eV_per_atom": -0.771, "structure_is_from": "the Materials Project"}, {"formula": "ZnO", "space_group": "P6_3mc", "share_of_atoms": 0.2, "formation_energy_eV_per_atom": -1.636, "structure_is_from": "the Materials Project"}], "energy_above_that_mixture_meV_per_atom": 74}, "structure": {"cell": {"a": 9.332, "b": 8.584, "c": 5.316, "beta": 93.59}, "sites": [["Cu", "4e", 0, 0.0825, 0.25], ["Zn", "8f", 0.1782, 0.3981, 0.287], ["Se", "4e", 0, 0.7436, 0.25], ["O", "8f", 0.0936, 0.2446, 0.0588], ["O", "8f", 0.1143, 0.0974, 0.6451], ["O", "8f", 0.1237, 0.3967, 0.6427]], "relaxed_in": "r²SCAN", "before_relaxation": {"source": "a calculated one from the Alexandria database", "space_group": "C2/c", "cell": {"a": 9.481, "b": 8.725, "c": 5.399, "beta": 93.53}, "sites": [["Cu", "4e", 0, 0.0822, 0.25], ["Zn", "8f", 0.178, 0.3982, 0.2862], ["Se", "4e", 0, 0.7435, 0.25], ["O", "8f", 0.0941, 0.2434, 0.0601], ["O", "8f", 0.1141, 0.0967, 0.6443], ["O", "8f", 0.1245, 0.3968, 0.6421]]}}, "notes_on_the_results": {"notes": ["Through its 6 O, Cu shares edges with 2 Cu and 3 Se, and corners with 6 Zn. Through its 4 O, Zn shares corners with 3 Cu, 2 Zn (Zn–O–Zn 107°) and 4 Se. Through its 6 O, Se shares edges with 3 Cu, and corners with 8 Zn.", "Without a U, the gap in r²SCAN of a compound with moments on an open d shell can be several times too narrow."]}, "run_times": {"relaxation_and_ground_state": ["The learned potential PET-MAD, first guess at the structure, which DFT may not use (20 atoms): 15 s on 4 vCPUs (AMD EPYC).", "r²SCAN single point, 4 runs (20 atoms): from 12 s (54 k-points, light settings) to 28 s (54 k-points, spin-polarised, light settings) on 4 vCPUs (AMD EPYC), summing to 77 s.", "r²SCAN single point, 13 runs (spin-polarised): from 5 s (20 atoms, 64 k-points, light settings) to 53 s (40 atoms, 112 k-points) on 16 vCPUs (AMD EPYC), summing to 3.9 min.", "r²SCAN relaxation (20 atoms, 90 k-points, spin-polarised, 6 steps): 19 s on 16 vCPUs (AMD EPYC).", "r²SCAN single point with band energies, 2 runs (40 atoms, 112 k-points, spin-polarised): 38 s (bands at 22 k-points) and 2.4 min (bands at 171 k-points) on 16 vCPUs (AMD EPYC).", "Together these used 2.0 vCPU-hours."]}}